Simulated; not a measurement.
{"formula": "Sc6RuSb2", "space_group": "P-62m", "property": "Mössbauer parameters", "of": {"nucleus": "121Sb"}, "method": {"name": "r²SCAN", "program": "dft", "known_error": "In our tests its isomer shifts missed 16 measured ones by 0.5 mm/s on average, and its quadrupole couplings missed 83 measured ones of various elements, three of them Sb's, by 10% in the median."}, "notes": ["The parameters are for atoms at rest. Velocities are for the γ ray of 37.13 keV. The coupling is eQVzz, for the ground level's tabulated quadrupole moment Q of −543 mb (Stone, IAEA, INDC(NDS)-0833, 2021).", "The hyperfine field rests on the calculated magnetic order, leaves out its orbital and dipolar parts, and isn't given as a value. At Sb in Pd₂MnSb it was 15% too large (Phys. Rev. C 13, OSTI 7362589).", "The isomer shift is against InSb, from the density at the nucleus by a straight line that is fitted to the measured shifts of 16 sites. In our tests that line put InSb itself at +0.47 mm/s, and not at zero. How well it ranks similar crystals hasn't been tested.", "Spin–orbit coupling is left out, which can move the gradients at and beside Sb. In our tests it moved some heavy elements' by next to nothing, and Bi's in Bi₂Se₃ by over half.", "The gradients are those of the magnetic state, whose order, uneven filling of the orbitals or slight distortion can give a site a gradient or an asymmetry that the structure's symmetry forbids."], "caution": "The crystal's structure or ground state is in some doubt; see the notes after the results.", "structure": {"cell": {"a": 7.653, "c": 3.955}, "sites": [["Sc", "3f", 0.3926, 0, 0], ["Sc", "3g", 0.7641, 0, 0.5], ["Ru", "1a", 0, 0, 0], ["Sb", "2d", "1/3", "2/3", 0.5]], "relaxed_in": "r²SCAN", "starting_structure": "a calculated one from the Open Quantum Materials Database"}, "values": {"sites": {"Sb": {"isomer_shift_mm_per_s": 1.79, "quadrupole_coupling_mm_per_s": 0.35, "Vzz_1e21_V_per_m2": -0.81, "asymmetry": 0.25, "Vzz_axis": "along c", "contact_hyperfine_field_T": null}}}, "ground_state": {"method": "r²SCAN", "program": "dft", "energy_above_hull_meV_per_atom": 12, "magnetic_order": "ferrimagnetic", "kind_of_order_is_decided_in_this_method": false}, "notes_on_the_results": {"notes": ["At Sb the calculation gives a contact hyperfine field of zero.", "By Löwdin's projections, Sb's valence shell holds 1.58 s and 4.14 p electrons, of which the p orbital along the axis of Vzz holds 1.38 electrons, and the two across it 1.38 each on average. These counts move charge from anions to cations, so they compare only between sites with like neighbours, and to about 0.03 electron. In our tests an imbalance of under 0.2 electron followed the gradient poorly. In a few test crystals an s electron was worth about −19 mm/s of shift, and a p electron +1.", "The remaining notes are on the crystal's structure and ground state.", "The magnetic order is undecided, since the lowest states are too close to rank with confidence. DFT often gives a metal weak moments that the real one lacks, so this one's may not be real."]}, "run_times": {"this_property": ["r²SCAN single point with electric field gradients, 2 runs (9 atoms, spin-polarised): 2.6 min (1,296 k-points) and 2.8 min (2,541 k-points) on 16 vCPUs (AMD EPYC).", "r²SCAN single point (9 atoms, 624 k-points, spin-polarised): 1.7 min on 16 vCPUs (AMD EPYC).", "Together these used 1.9 vCPU-hours."]}}